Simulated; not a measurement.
{"formula": "BiSAt", "space_group": "P2_1/m", "property": "Bader charges", "method": {"name": "r²SCAN+rVV10, with Bader's analysis of the density", "program": "our DFT code", "known_error": "In our tests on over 100 crystals, our DFT code's and VASP's mean charges of an element differed by 0.01 e in the median, and by about 0.3 e at most, in perchlorates, where our DFT code's match a calculation with all the electrons."}, "notes": ["A Bader charge is not an oxidation state: in a salt it's usually smaller, and in an alloy it also counts how the atoms share the space.", "Our own script averages the atoms' charges, and gives any maximum of the density on a bond between two like atoms of a non-metal or metalloid to those atoms.", "The values leave out spin–orbit coupling.", "The remaining notes are on the crystal's structure and ground state.", "Nearly all the compounds of At from which the hull is built are copies of like elements' compounds, so a missing competing phase is likelier than usual.", "Spin–orbit coupling, left out unless a result names it, is strong in At. In our r²SCAN tests it raised four astatides' formation energies by 0.2 eV per At atom, lowered KAtF₄'s by as much, and narrowed the astatides' gaps by up to 0.9 eV.", "The ground state's two gaps alone don't show whether spin–orbit coupling has inverted the bands.", "Without spin–orbit coupling, the gap in r²SCAN+rVV10 of a compound of Pb, Bi or Po can be far wider than the real one, as it is in PbTe and Bi₂Te₃.", "With spin–orbit coupling a gap in r²SCAN+rVV10 is usually too narrow, unless the bands are inverted, so it needn't be nearer the real one than the gap without."], "caution": "The crystal's structure or ground state is in some doubt; see the notes after the results.", "structure": {"cell": {"a": 7.373, "b": 4.192, "c": 7.06, "beta": 95.75}, "sites": [["Bi", "2e", 0.2211, 0.25, 0.0113], ["S", "2e", 0.9058, 0.25, 0.7892], ["At", "2e", 0.6223, 0.25, 0.2951]], "relaxed_in": "r²SCAN+rVV10", "starting_structure": "a guess, made by putting other elements into another crystal's structure, with its cell estimated from like compounds, by learned potentials and a fit to DFT's volumes"}, "values": {"mean_charges_e": {"Bi": 1.2, "S": -0.84, "At": -0.36}, "mean_basin_volumes_Å3": {"Bi": 24.5, "S": 33.2, "At": 49.3}}, "ground_state": {"method": "r²SCAN+rVV10", "program": "our DFT code", "energy_above_hull_meV_per_atom": 25, "magnetic_order": "none"}, "notes_on_the_results": {"notes": ["The remaining notes are on the crystal's structure and ground state.", "The crystal lies 25 meV per atom above another structure of this formula, one built by analogy with a form of BiSI, in space group Pnma."]}, "run_times": {"this_property": ["Our DFT code, r²SCAN+rVV10 single point with Bader charges (6 atoms, 180 k-points): 33 s on 4 vCPUs (AMD EPYC)."]}}